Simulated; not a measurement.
{"formula": "Cu3Ag4", "space_group": "I4/mmm", "property": "orbital make-up of the electronic states", "method": {"name": "r²SCAN, with Löwdin's projections of the states", "program": "our DFT code", "known_error": "In our tests on 61 crystals, our DFT code and VASP agreed within 0.05 eV on a centre and 1 point on a share nine times in ten, but another choice of orbitals often changes a share by 10 to 60% of itself, and typically moves a centre by 0.1 eV, or by 0.3 for an early metal's d and 0.7 for a metal's p."}, "notes": ["Our DFT code projects the states on free atoms' orbitals, made orthogonal by Löwdin's method, and our own script averages over energy, so counts and shares are approximate.", "A shell's centre is the mean energy of the middle 80% of its filled states, over all its element's atoms, and its marks are the means around their 10% and 90% points. Its count includes its share of the bonds, so a formally empty shell has one too.", "Energies are from the Fermi level, and states are counted down to −12 eV. A shell may have gaps between its marks, so its centre is a mean and needn't be a level. Weight in a distant band can pull a mark far out, and the centre too.", "Densities of states are of both spins, and are converged to about 5%, except beside narrow peaks and in dips. Those at the Fermi level are averaged over about 0.1 eV, so beside a steep edge they take in its tail.", "The remaining notes are on the crystal's structure and ground state.", "Another structure of this formula, one from OQMD in space group I4/mmm too but with its atoms arranged differently, lies 28 meV per atom below the crystal."], "caution": "Some of these results are doubtful; see the notes after them.", "structure": {"cell": {"a": 2.838, "c": 25.741}, "sites": [["Cu", "2a", 0, 0, 0], ["Cu", "4e", 0, 0, 0.2777], ["Ag", "4e", 0, 0, 0.1523], ["Ag", "4e", 0, 0, 0.4304]], "relaxed_in": "r²SCAN", "starting_structure": "a calculated one from the Open Quantum Materials Database"}, "values": {"filled_shells": {"Cu 3d": {"electrons_per_atom": 9.8, "centre_eV": -2.67, "lower_mark_eV": -4.3, "upper_mark_eV": -1.9}, "Ag 4d": {"electrons_per_atom": 9.9, "centre_eV": -4.99, "lower_mark_eV": -6.3, "upper_mark_eV": -3.3}}, "states_at_the_fermi_level_per_eV_per_atom": 0.27, "mean_states_per_eV_per_atom_in_ranges_from_the_fermi_level": {"−1.5 to 0 eV": 0.29, "−0.3 to 0 eV": 0.27, "0 to 0.3 eV": 0.27, "0 to 1.5 eV": 0.26}, "shares_at_the_fermi_level_percent": {"Cu 3d": 14, "Ag 4d": 9, "the rest": 77}, "states_at_the_fermi_level_per_eV_per_atom_of_its_element": {"Cu 3d": 0.086, "Ag 4d": 0.043}}, "ground_state": {"method": "r²SCAN", "program": "our DFT code", "energy_above_hull_meV_per_atom": 82, "magnetic_order": "none"}, "notes_on_the_results": {"notes": ["Within 1.5 eV of the Fermi level the density of states, per eV and atom and averaged over about 0.1 eV, is highest (0.37) at the lower end of that range. Within 1.5 eV of the Fermi level it is lowest (0.24) at the upper end of that range.", "The rest of the states lies in shells that aren't named, such as most elements' outer s, or in no orbital, as between the atoms. At the Fermi level it is so large that the named shells are a poor description. Most metals' empty p shells aren't projected on, so their neighbours' counts and shares take in part of that weight."]}, "run_times": {"this_property": ["Our DFT code, r²SCAN single point with density of states (7 atoms, 13×13×13 k-mesh, 23×23×23 k-mesh for the density of states): 26 s on 16 vCPUs (AMD EPYC)."]}}